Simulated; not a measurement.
{"formula": "Sr2MgF6", "space_group": "P2_1/c", "property": "orbital make-up of the electronic states", "method": {"name": "r²SCAN, with Löwdin's projections of the states", "program": "our DFT code", "known_error": "In our tests on 61 crystals, our DFT code and VASP agreed within 0.05 eV on a centre and 1 point on a share nine times in ten, but another choice of orbitals often changes a share by 10 to 60% of itself, and typically moves a centre by 0.1 eV, or by 0.3 for an early metal's d and 0.7 for a metal's p."}, "notes": ["Our DFT code projects the states on free atoms' orbitals, made orthogonal by Löwdin's method, and our own script averages over energy, so counts and shares are approximate.", "A shell's centre is the mean energy of the middle 80% of its filled states, over all its element's atoms, and its marks are the means around their 10% and 90% points. Its count includes its share of the bonds, so a formally empty shell has one too.", "What a shell has below the lowest energy that is counted, as in the 2s bands of N, O and F, is left out, so its count can be short.", "Energies are from the valence-band top, and states are counted down to −12 eV. A shell may have gaps between its marks, so its centre is a mean and needn't be a level. Weight in a distant band can pull a mark far out, and the centre too.", "The shares of the highest filled and the lowest empty state are means over any states that are degenerate with them. Those within 0.3 eV can differ, since a flatter band nearby can outweigh that state.", "The empty d shell of Sr is projected on for the shares, and not for the counts.", "The d shell of Sr is wide enough to take in part of the neighbours' states, so its weight in the filled states can be too high.", "The remaining notes are on the crystal's structure and ground state.", "The gap of a halide in r²SCAN is typically 25 to 35% too narrow, by our tests."], "caution": "Some of these results are doubtful; see the notes after them.", "values": {"filled_shells": {"F 2p": {"electrons_per_atom": 5.8, "centre_eV": -1.03, "lower_mark_eV": -2.1, "upper_mark_eV": -0.3}}, "shares_within_0.3_eV_of_the_valence_band_top_percent": {"F 2p": 98, "Sr 4d": 1, "the rest": 1}, "shares_within_0.3_eV_of_the_conduction_band_bottom_percent": {"Sr 4d": 2, "F 2p": 1, "the rest": 96}, "shares_of_the_highest_filled_state_percent": {"F 2p": 99, "Sr 4d": 1, "the rest": 1}, "shares_of_the_lowest_empty_state_percent": {"Sr 4d": 2, "the rest": 98}}, "structure": {"cell": {"a": 5.434, "b": 6.415, "c": 9.017, "beta": 122.34}, "sites": [["Sr", "4e", 0.2793, 0.0984, 0.7418], ["Mg", "2a", 0, 0, 0], ["F", "4e", 0.1196, 0.047, 0.2421], ["F", "4e", 0.2014, 0.7222, 0.0639], ["F", "4e", 0.3528, 0.1457, 0.0494]], "relaxed_in": "r²SCAN", "starting_structure": "a calculated one from the Alexandria database"}, "ground_state": {"method": "r²SCAN", "program": "our DFT code", "energy_above_hull_meV_per_atom": 65, "magnetic_order": "none"}, "notes_on_the_results": {"notes": ["The rest of the states lies in shells that aren't named, such as most elements' outer s, or in no orbital, as between the atoms. At the conduction-band bottom it is so large that the named shells are a poor description. Most metals' empty p shells aren't projected on, so their neighbours' counts and shares take in part of that weight."]}, "run_times": {"this_property": ["Our DFT code, r²SCAN single point with density of states, 2 runs (18 atoms, 80 k-points, 720-point k-mesh for the density of states): 25 to 31 s each on 16 vCPUs (AMD EPYC).", "Of these, the runs added for the analysis of the shells (methods run: r²SCAN) used 6.7 vCPU-minutes.", "Of these, the runs added for the analysis of the band edges (methods run: r²SCAN) used 8.3 vCPU-minutes.", "A calculation may also rest on runs that weren't added for it."]}}